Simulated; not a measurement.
{"formula": "La2Rh2Ga", "space_group": "Cmce", "property": "surface energy and work function", "of": {"face": "(0 1 0)", "termination": "La, with Rh at 0.62 Å beneath it as cut"}, "method": {"name": "r²SCAN on a slab", "program": "dft", "known_error": "In our r²SCAN tests, work functions were 0.2 eV too low on average and up to 0.7 (37 faces of 16 crystals), and five elements' mean surface energies within 21% of measurement; compounds' are untested."}, "notes": ["The surface stress is rough: in our test on one face of a metal, it went from 0.8 to 1.9 N/m with the mesh and the thickness.", "The cut breaks 18.7 La–La (3.74 to 4.03 Å), 18.7 La–Rh (3.11 Å) and 9.3 La–Ga (3.56 Å) bonds per nm², for the two new faces together.", "The slab is bare and stoichiometric. A learned potential (PET-OMat) chose its cut and starting positions, from which r²SCAN relaxed it. A reconstruction may have been missed, and no other thickness was tried."], "caution": "The crystal's structure or ground state is in some doubt; see the notes after the results.", "values": {"surface_energy_J_per_m2": 0.93, "work_function_eV": 2.25, "tensile_surface_stress_averaged_over_directions_N_per_m": 1.2, "outer_atoms_move_out_from_slab_middle_A": {"La": 0.1}}, "structure": {"cell": {"a": 5.969, "b": 10.304, "c": 7.172}, "sites": [["La", "8f", 0, 0.1603, 0.4107], ["Rh", "8e", 0.25, 0.4004, 0.25], ["Ga", "4a", 0, 0, 0]], "relaxed_in": "r²SCAN", "starting_structure": "a calculated one from the Open Quantum Materials Database", "slab": {"atoms": 30, "thickness_A": 15.5, "surface_cell": {"a": 5.97, "b": 7.17, "gamma": 90.0}}}, "ground_state": {"method": "r²SCAN", "program": "dft", "energy_above_hull_meV_per_atom": 21, "magnetic_order": "none"}, "notes_on_the_results": {"notes": ["The remaining notes are on the crystal's structure and ground state.", "Another structure of this formula, one from Alexandria in space group C2/c, lies 19 meV per atom below the crystal."]}, "run_times": {"this_property": ["The learned potential PET-OMat, screening and relaxations of candidate slabs, 3 runs (at most 112 atoms): from 39 s (1 face) to 6.6 min (13 faces) on 16 vCPUs (AMD EPYC), summing to 8.9 min.", "r²SCAN relaxation in a fixed cell, 6 runs (cell with vacuum): from 2.8 min (30 atoms, 42 k-points, 5 steps) to 1.7 h (60 atoms, 24 k-points, 13 steps) on 16 vCPUs, summing to 3.3 h.", "r²SCAN single point, 11 runs: from 27 s (10 atoms, 10×10×10 k-mesh) to 7.5 min (40 atoms, 60 k-points, cell with vacuum) on 16 vCPUs, summing to 28 min.", "Together these used 63 vCPU-hours.", "These runs were for 6 cuts of its faces together."]}}